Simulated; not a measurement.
{"molecule": "SiH3(dmae)", "what": "The cross section and rate for the ionisation of (2-dimethylaminoethoxy)silane by electrons, with its polarisability, in the gas", "formula": "C4H13NOSi", "ligands": {"dmae": "2-dimethylaminoethoxo"}, "about": "Each species is calculated as one molecule in vacuum, in its lowest form found. Molecules are chosen to fill series, and some have never been made.", "series": ["The ions of Si(dmae)X3, in the gas", "The ions of SiH3X, in the gas"], "method": {"structure": "The lowest form found of the neutral, a singlet, from starts that the learned potential OrbMol-v2 proposed. It was relaxed in ωB97X-D3(BJ), in PySCF.", "cross_section": "The binary-encounter-Bethe (BEB) model of Kim and Rudd (Phys. Rev. A 50, 3954), a formula with no fitted constant, on the binding and kinetic energies of Hartree–Fock orbitals from PySCF 2.15.1. Those are in def2-TZVP. The level with the largest share (98%) of the orbital that ωB97X-D3(BJ)'s ion lacks is moved to ωB97M-V's vertical ionisation energy, as is any that lies above that, and the others keep Hartree–Fock's energies, which are often too deep. The rates depend strongly on those levels, so they're rougher than the peak. It's the total over all the ions that a collision gives, but leaves out excitation followed by autoionisation. Orbitals of like energies are listed together. Atoms beyond Ne have that basis uncontracted, and SBKJC core potentials, after Huo and Kim (Chem. Phys. Lett. 319, 576). Ionisation from those cores is left out.", "on_G₀W₀'s_levels": "The same sum, on ωB97X-D3(BJ)'s orbitals in that basis, with their binding energies from PySCF's G₀W₀ (density-fitted, by analytic continuation), and with no level moved. Each estimates a band of the photoelectron spectrum, without spin–orbit coupling, though beyond about 20 eV a real band often breaks up into satellites. Levels that DFT puts deeper than 40 eV only keep DFT's energies, and are marked so. A level's make-up is Löwdin's, in the free atoms' orbitals.", "dipole_and_polarisability": "ωB97M-V without its VV10 term, in PySCF, with all electrons in x2c-TZVPPall and diffuse functions. The polarisability is the electronic part alone, from the dipole in small static fields."}, "checks_against_measurements": ["On 13 measured peak cross sections of main-group molecules (etchants, CO2 and halides of Si, Ga, Ge and Sn), BEB on Hartree–Fock's levels is off by a mean of 1.54 Å² (20.6%), and it misses the limits that were set beforehand (20% in values, 50% in their differences, and 85% of those with the right sign). Its mean signed error is -9.8%, and its largest is 3.71 Å². Its differences between related molecules are 38% off, and 10 of the 11 that are clearly not zero have the right sign. On those 13, BEB on G₀W₀'s levels is off by 22.7%, and misses the limits too. On 7 more (alcohols, oxides of nitrogen and C2H2), which are too few to judge, the two are off by 12.5% and 20.6%, or 16.1% and 19.5% with a rough value for SiMe4.", "The rates, and the cross sections away from the peak, aren't checked.", "On 240 measured photoelectron bands up to 20 eV, of 50 small closed-shell molecules with no metal (matched in order), G₀W₀ is off by a mean of 0.24 eV (1.6%) and at most 1.0 eV, which passes the limit of 3% that was set beforehand. On 58 measured first bands of closed shells, many with heavy atoms, G₀W₀ is off by a mean of 0.15 eV (1.3%) and at most 0.5 eV, which passes the limit of 3% that was set beforehand. Radicals' aren't checked.", "On 16 measured polarisabilities (of hydrides, halides, three metallocenes and OsO4), ωB97M-V is off by a mean of 0.31 Å³ (3.6%), which passes the limit of 6% that was set beforehand, as do its trends. It had no case like this one, so this counts as unchecked."], "vertical_ionisation_energy_eV": {"ωB97M-V": 8.76, "PBE0-D3(BJ)": 8.49, "r²SCAN-D4": 8.3, "B2GP-PLYP-D3(BJ)": 8.75, "CCSD(T)": 8.85}, "Hartree–Fock_orbitals_[binding_eV,kinetic_eV,electrons]": [[10.1, 40.6, 2, "moved to the ionisation energy"], [11.6, 39.2, 2], [11.9, 31.9, 2], [12.8, 37.5, 2], [13.1, 25.8, 2], [14.2, 37.3, 4], [14.4, 32.3, 2], [15.2, 27.7, 2], [15.8, 35.8, 2], [16.3, 36.7, 2], [16.5, 31.3, 2], [17.2, 31.0, 2], [18.4, 30.1, 4], [19.5, 26.6, 2], [21.9, 38.7, 2], [24.2, 39.5, 2], [26.2, 36.7, 2], [27.6, 40.7, 2], [33.9, 47.7, 2], [36.6, 67.1, 2], [306.5, 436.0, 8], [423.7, 601.9, 2], [558.9, 794.4, 2]], "BEB_cross_section_Å²": {"10 eV": 0.195, "12 eV": 0.555, "15 eV": 1.88, "20 eV": 5.43, "30 eV": 11.3, "50 eV": 16.4, "70 eV": 17.6, "100 eV": 17.3, "200 eV": 13.9, "500 eV": 8.2, "1000 eV": 4.98}, "its_peak": {"eV": 78, "Å²": 17.7}, "BEB_rate_coefficient_for_Maxwellian_electrons_m³_per_s": {"kT = 2 eV": {"value": 3.7e-16, "with_the_methods'_highest_and_lowest_ionisation_energies": [3.5e-16, 4.5e-16]}, "kT = 3 eV": {"value": 2.9e-15, "with_the_methods'_highest_and_lowest_ionisation_energies": [2.9e-15, 3.3e-15]}, "kT = 5 eV": {"value": 2e-14, "with_the_methods'_highest_and_lowest_ionisation_energies": [2e-14, 2.1e-14]}, "kT = 10 eV": {"value": 1.1e-13, "with_the_methods'_highest_and_lowest_ionisation_energies": [1.1e-13, 1.1e-13]}}, "on_G₀W₀'s_levels": {"G₀W₀_levels_[binding_eV,kinetic_eV,electrons,make-up]": [[9.1, 42.2, 2, "54% N 2p, 30% H 1s"], [10.5, 46.1, 2, "52% O 2p, 34% H 1s"], [11.0, 41.9, 2, "37% O 2p, 32% H 1s"], [12.0, 31.5, 2, "33% H 1s, 23% Si 3p"], [12.4, 22.9, 2, "47% H 1s, 29% Si 3p"], [13.3, 37.9, 4, "46% C 2p, 27% H 1s"], [13.6, 31.9, 2, "53% C 2p, 38% H 1s"], [14.4, 28.3, 2, "55% C 2p, 37% H 1s"], [14.6, 37.0, 2, "31% C 2p, 25% O 2p"], [15.0, 35.8, 2, "48% C 2p, 23% H 1s"], [15.3, 30.4, 2, "42% C 2p, 30% H 1s"], [16.0, 31.5, 2, "48% C 2p, 24% H 1s"], [16.9, 30.2, 4, "50% C 2p, 20% H 1s"], [17.8, 25.8, 2, "26% H 1s, 23% C 2p"], [19.7, 39.5, 2, "30% H 1s, 25% C 2p"], [21.6, 40.4, 2, "32% C 2s, 25% H 1s"], [23.3, 37.7, 2, "46% C 2s, 30% H 1s"], [24.2, 42.0, 2, "47% C 2s"], [29.0, 49.3, 2, "40% N 2s, 25% C 2s"], [31.0, 66.0, 2, "59% O 2s"], [280.5, 435.5, 8, "99% C 1s", "DFT's"], [392.6, 601.4, 2, "100% N 1s", "DFT's"], [522.5, 793.8, 2, "100% O 1s", "DFT's"]], "BEB_cross_section_Å²": {"10 eV": 0.127, "12 eV": 0.648, "15 eV": 2.44, "20 eV": 6.75, "30 eV": 13.3, "50 eV": 18.6, "70 eV": 19.8, "100 eV": 19.3, "200 eV": 15.3, "500 eV": 8.96, "1000 eV": 5.43}, "its_peak": {"eV": 74, "Å²": 19.8}, "BEB_rate_coefficient_for_Maxwellian_electrons_m³_per_s": {"kT = 2 eV": 4.2e-16, "kT = 3 eV": 3.5e-15, "kT = 5 eV": 2.4e-14, "kT = 10 eV": 1.3e-13}, "agreement": "Its first level, at 9.08 eV, is 4% above ωB97M-V's vertical ionisation energy. Its peak is 12% above that on Hartree–Fock's levels, and its rate at kT = 3 eV is 21% above theirs."}, "in_ωB97M-V": {"dipole_moment_D": 3.5, "mean_polarisability_Å³": 13.6}, "atoms_in_ωB97X-D3(BJ)_Å": "Si 0.000 0.000 0.000; H -0.652 1.236 -0.510; H 0.456 0.153 1.407; H -1.070 -1.039 0.046; O 1.073 -0.721 -1.038; C 2.221 -0.154 -1.624; C 2.939 0.764 -0.645; N 1.992 1.740 -0.121; C 1.691 2.809 -1.061; C 2.377 2.269 1.178; H 2.894 -0.973 -1.928; H 1.941 0.394 -2.542; H 3.301 0.157 0.199; H 3.823 1.236 -1.123; H 1.337 2.395 -2.015; H 2.573 3.451 -1.262; H 0.884 3.437 -0.655; H 2.526 1.442 1.888; H 3.308 2.870 1.132; H 1.570 2.909 1.567", "run_times": ["ωB97X-D3(BJ) relaxations of a neutral species, with its vibrations, and its single points in four functionals and with spin–orbit coupling, and its ions at that structure, its Hartree–Fock orbitals and its dipole in small fields, in PySCF (20 atoms): 714 s on 8 vCPUs (AMD EPYC).", "ωB97X-D3(BJ) single points of a neutral and its cation, with the neutral's Hartree–Fock orbitals and G0W0 levels, in PySCF (20 atoms): 63 s on 8 vCPUs (AMD EPYC)."]}